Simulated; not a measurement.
{"formula": "Sr4GaTaO8", "space_group": "Cmmm", "property": "Seebeck coefficient against doping and temperature", "of": {"carriers": "holes"}, "method": {"name": "Boltzmann equation at a constant relaxation time, on r²SCAN's bands with spin–orbit coupling", "program": "The DFT code and BoltzTraP2 26.3.1", "known_error": "In our only tests with gaps over 1 eV in r²SCAN, on three oxides and TiCoSb, whose gaps reach 2.2 eV, it fell short of all 14 measured coefficients, typically by a third."}, "notes": ["BoltzTraP2 interpolated the bands from 176 k-points that symmetry leaves distinct, and misses further points near the edges by about 1 meV.", "Each mass is that of one parabolic band with as many holes and the same conductivity or Seebeck coefficient.", "The values without an axis are for grains of all orientations side by side.", "While one sign of carrier conducts, the coefficient depends on how the relaxation time changes with energy, and not on its length. The second set of values has scattering in proportion to the density of states, which in doped crystals missed measurements by more, nearly always falling short, and sometimes had the wrong sign.", "Doping only moves the Fermi level in the static crystal's bands, which is crude at 10²¹ per cm³. Phonon drag and polarons are left out, and whether the crystal can be so doped or so heated isn't calculated.", "The remaining notes are on the crystal's structure and ground state.", "In a wide-gap oxide of Ti, V, Nb, Ta, Mo or W, the gap in r²SCAN is typically 0 to 15% below the measured edge of absorption, by our tests."], "caution": "Some of these results are doubtful; see the notes after them.", "values": {"net_doping_per_cm3": [1e+18, 1e+19, 1e+20, 1e+21], "seebeck_coefficient_microvolt_per_K": {"300 K": [644, 446, 255, 98], "600 K": [738, 540, 343, 158], "900 K": [786, 588, 390, 198]}, "seebeck_coefficient_with_scattering_by_density_of_states_microvolt_per_K": {"300 K": [572, 375, 189, 50], "600 K": [672, 474, 278, 101], "900 K": [727, 528, 331, 142]}, "seebeck_coefficient_by_axis_microvolt_per_K": {"a": {"300 K": [637, 439, 247, 90], "600 K": [728, 530, 333, 149], "900 K": [776, 578, 380, 187]}, "b": {"300 K": [646, 448, 255, 87], "600 K": [724, 526, 329, 138], "900 K": [767, 569, 371, 176]}, "c": {"300 K": [740, 544, 363, 175], "600 K": [834, 636, 437, 230], "900 K": [860, 661, 462, 261]}}, "conductivity_over_relaxation_time_1e18_per_ohm_m_s": {"300 K": [0.015, 0.15, 1.4, 13], "600 K": [0.012, 0.12, 1.2, 10], "900 K": [0.0091, 0.091, 0.9, 8.2]}, "conductivity_over_relaxation_time_by_axis_1e18_per_ohm_m_s": {"a": {"300 K": [0.028, 0.28, 2.7, 22], "600 K": [0.021, 0.21, 2.1, 18], "900 K": [0.015, 0.15, 1.5, 13]}, "b": {"300 K": [0.014, 0.14, 1.4, 12], "600 K": [0.011, 0.11, 1.1, 9.2], "900 K": [0.0078, 0.078, 0.77, 6.7]}, "c": {"300 K": [0.002, 0.02, 0.2, 3.9], "600 K": [0.0037, 0.037, 0.38, 4.6], "900 K": [0.0042, 0.043, 0.43, 4.5]}}, "fermi_level_below_the_valence_band_top_eV": {"300 K": [-0.13, -0.07, 0.0, 0.1], "600 K": [-0.32, -0.2, -0.08, 0.07], "900 K": [-0.54, -0.36, -0.18, 0.02]}, "conductivity_mass_in_electron_masses": {"300 K": [1.9, 1.9, 2.0, 2.3], "600 K": [2.4, 2.4, 2.4, 2.7], "900 K": [3.1, 3.1, 3.1, 3.5]}, "seebeck_mass_in_electron_masses": {"300 K": [3.2, 3.2, 3.3, 3.5], "600 K": [3.3, 3.3, 3.3, 3.3], "900 K": [3.2, 3.2, 3.2, 3.1]}, "highest_power_factor_over_relaxation_time_1e10_W_per_m_K2_s": {"300 K": 13, "600 K": 26, "900 K": 32}, "doping_at_that_power_factor_per_cm3": {"300 K": 5e+20, "600 K": 9e+20, "900 K": 1e+21}, "seebeck_coefficient_at_that_power_factor_microvolt_per_K": {"300 K": 134, "600 K": 169, "900 K": 198}, "gap_of_these_bands_eV": 4.1}, "structure": {"cell": {"a": 5.564, "b": 12.619, "c": 5.555}, "sites": [["Sr", "4i", 0, 0.3515, 0], ["Sr", "4j", 0, 0.1446, 0.5], ["Ga", "2a", 0, 0, 0], ["Ta", "2c", 0.5, 0, 0.5], ["O", "4i", 0, 0.1589, 0], ["O", "4j", 0, 0.34, 0.5], ["O", "8o", 0.2508, 0, 0.2518]], "relaxed_in": "r²SCAN", "starting_structure": "a guess, made by putting other elements into another crystal's structure, and relaxing or resizing it with learned potentials"}, "ground_state": {"method": "r²SCAN", "program": "dft", "energy_above_hull_meV_per_atom": 0, "magnetic_order": "none"}, "notes_on_the_results": {"notes": ["The bands have a gap of 4.10 eV, against a gap of 4.12 eV without spin–orbit coupling.", "Within 0.3 eV of their top, the valence bands have maxima at the zone-boundary point k = (0, 1, 0.5) (one valley), at Γ (one valley, 0.07 eV lower), at Γ (one valley, 0.15 eV lower) and at the zone-boundary point k = (0, 1, 0.5) (one valley, 0.27 eV lower). Here k is in the reciprocal axes of the conventional cell. Valleys with a barrier of under 15 meV between them count as one.", "The highest power factor is sought among the dopings of 10¹⁷ to 10²¹ per cm³ that give the coefficient the carriers' own sign, and leave the Fermi level within 0.5 eV of the gap. At 900 K it is still rising at one of those limits."]}, "run_times": {"this_property": ["r²SCAN+SOC single point with band energies, 3 runs (14 atoms, 48 k-points): from 7 s (bands at 21 k-points) to 31 s (bands at 149 k-points) on 16 vCPUs (AMD EPYC), summing to 55 s.", "BoltzTraP2, band interpolation and Boltzmann transport (14 atoms, 14 bands, 176 irreducible k-points): 6 s on 4 vCPUs (AMD EPYC).", "BoltzTraP2, band interpolation and search for valleys (14 atoms, 14 bands, 176 irreducible k-points): 3 s on 4 vCPUs (AMD EPYC).", "Together these used 15 vCPU-minutes."]}}